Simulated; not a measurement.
{"formula": "SrCa2Ti2O7", "space_group": "P4_2/mnm", "property": "refractive index and optical absorption", "method": {"name": "r²SCAN by independent particles, moved to HSE06's gap, without excitons, local fields, phonons or spin–orbit coupling", "program": "dft", "known_error": "In our tests on 54 crystals with direct gaps over 1.2 eV, it missed the refractive index measured below the gap by 3% on average, while Abbe numbers were about a quarter too high, and absorption near the edge was often only half the measured."}, "notes": ["The onsets share the error of HSE06's gap. In our tests on 25 oxides of early transition metals to which it gave 2 to 4 eV, HSE06 missed the measured gap, mostly an edge of absorption, by 0.4 eV on average, and was usually too wide.", "The remaining notes are on the crystal's structure and ground state.", "The gap in r²SCAN is typically 20 to 30% too narrow, by our tests."], "values": {"refractive_index_at_long_wavelengths": 2.12, "electronic_permittivity": 4.49, "refractive_index_at_589_nm": 2.19, "refractive_index_at_589_nm_by_polarisation": {"across c": 2.18, "along c": 2.21}, "birefringence_at_long_wavelengths": 0.03, "birefringence_at_589_nm": 0.033, "abbe_number": 22, "onset_of_direct_absorption_at_1_per_μm_eV": 3.87, "onset_above_band_gap_eV": 0.3, "onset_of_direct_absorption_at_10_per_μm_eV": 4.53, "direct_absorption_at_589_nm_per_μm": 0, "efficiency_of_an_ideal_solar_cell_0.5_μm_thick_by_direct_absorption_percent": 0.2}, "structure": {"cell": {"a": 5.501, "c": 19.355}, "sites": [["Sr", "4f", 0.2479, 0.2479, 0], ["Ca", "8j", 0.2311, 0.2311, 0.1859], ["Ti", "8j", 0.2483, 0.2483, 0.397], ["O", "4e", 0, 0, 0.0885], ["O", "4e", 0, 0, 0.3835], ["O", "4g", 0.2809, 0.7191, 0], ["O", "8h", 0, 0.5, 0.1018], ["O", "8j", 0.2935, 0.2935, 0.2998]], "relaxed_in": "r²SCAN", "starting_structure": "a calculated one from the Open Quantum Materials Database"}, "ground_state": {"method": "r²SCAN", "program": "dft", "energy_above_hull_meV_per_atom": 10, "magnetic_order": "none"}, "notes_on_the_results": {"notes": ["Every transition is moved up by 1.10 eV, which makes the least direct gap 3.57 eV, as in HSE06. That is also its band gap.", "The transition across r²SCAN's least direct gap, at Γ, is forbidden or nearly so: its Kane energy 2|p|²/m is under 0.01 eV. The first transition at that point whose mean Kane energy is 1 eV or more lies 0.60 eV higher.", "Some polarisation reaches 1 per μm at 3.83 eV, and at 4.36 eV all of them do, a spread of 0.53 eV. By axis, it is first reached at 3.83 eV across c and 4.36 eV along c. In between, the strongest absorption falls back to 1.8 per μm, at 4.06 eV.", "Up to 11 eV, the mean ε₂, smoothed by 0.1 eV, has peaks of 6.2 at 6.0 eV, 4.1 at 7.0 eV and 5.4 at 9.2 eV."]}, "run_times": {"this_property": ["HSE06 single point with band energies (48 atoms, 16 k-points, bands at 4 k-points): 84 s on 16 vCPUs (Intel Xeon).", "r²SCAN single point with independent-particle optics (48 atoms, 32 k-points, 16-point k-mesh for the optics, 423 bands, k·p interpolation between the k-points): 5.4 min on 4 vCPUs (Intel Xeon).", "r²SCAN single point with independent-particle optics (48 atoms, 32 k-points, 1 k-point for the optics, 166 empty bands): 63 s on 4 vCPUs (Intel Xeon).", "Together these used 48 vCPU-minutes."]}}